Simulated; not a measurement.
{"series": "Ions by the loss of Br from GeF₃₋ₙBrₙ, in the gas", "what_changes": "the number of F ligands that Br replaces, n", "about": "These values are gathered from the members' own records, and the series may have further members that aren't given here. A pair of members is compared in the methods that have both. The methods disagree on it if two put it in opposite orders, each by more than any stated margin, and it's otherwise too close to tell if one is within that margin. Signs are counted likewise. A percentage is null where the mean size is within the margin. Agreement between methods doesn't show that they're right.", "quantities": [{"quantity": "the threshold at 0 K of dissociative attachment, with the electron on what is lost, in eV", "methods_and_checks": ["A threshold is the least energy that an electron has to bring for the parts at rest, with no barrier or resonance calculated, and a negative one means that the step gives out energy. Single points in PySCF, in a triple-zeta basis with diffuse functions (quadruple zeta for CCSD(T)), on ωB97X-D3(BJ) structures, with a shared spin–orbit shift and, unless the value is vertical, zero-point energy. A member may never have been made. Each ion has the lowest form that any start reached. Other isomers weren't searched for, and may lie lower. Thresholds of attachment aren't checked against measurements."], "members": [{"member": "e⁻ + GeF2Br → GeF2 + Br⁻", "ωB97M-V": -2.29, "PBE0-D3(BJ)": -2.04, "r²SCAN-D4": -1.97, "B2GP-PLYP-D3(BJ)": -2.15, "CCSD(T)": -2.25}, {"member": "e⁻ + GeFBr2 → GeFBr + Br⁻", "ωB97M-V": -2.03, "PBE0-D3(BJ)": -1.81, "r²SCAN-D4": -1.76, "B2GP-PLYP-D3(BJ)": -1.91, "CCSD(T)": -2.0}, {"member": "e⁻ + GeBr3 → GeBr2 + Br⁻", "ωB97M-V": -1.85, "PBE0-D3(BJ)": -1.65, "r²SCAN-D4": -1.62, "B2GP-PLYP-D3(BJ)": -1.74, "CCSD(T)": -1.84}], "agreement": {"margin": 0.05, "all methods": {"on_each_member's_sign": {"agree": 3, "disagree": 0}, "on_each_pair's_order": {"agree": 3, "disagree": 0}}, "PBE0-D3(BJ) against ωB97M-V": {"on_each_member's_sign": {"agree": 3, "disagree": 0}, "on_each_pair's_order": {"agree": 3, "disagree": 0}, "mean_difference": 0.223, "mean_absolute_difference_as_percent_of_the_mean_size": 10.9, "mean_absolute_difference_in_changes_between_members_as_percent_of_their_mean_size": 11.4}, "r²SCAN-D4 against ωB97M-V": {"on_each_member's_sign": {"agree": 3, "disagree": 0}, "on_each_pair's_order": {"agree": 3, "disagree": 0}, "mean_difference": 0.273, "mean_absolute_difference_as_percent_of_the_mean_size": 13.3, "mean_absolute_difference_in_changes_between_members_as_percent_of_their_mean_size": 20.5}, "B2GP-PLYP-D3(BJ) against ωB97M-V": {"on_each_member's_sign": {"agree": 3, "disagree": 0}, "on_each_pair's_order": {"agree": 3, "disagree": 0}, "mean_difference": 0.123, "mean_absolute_difference_as_percent_of_the_mean_size": 6.0, "mean_absolute_difference_in_changes_between_members_as_percent_of_their_mean_size": 6.8}, "CCSD(T) against ωB97M-V": {"on_each_member's_sign": {"agree": 3, "disagree": 0}, "on_each_pair's_order": {"agree": 3, "disagree": 0}, "mean_difference": 0.0267, "mean_absolute_difference_as_percent_of_the_mean_size": 1.3, "mean_absolute_difference_in_changes_between_members_as_percent_of_their_mean_size": 6.8}}}, {"quantity": "the threshold at 0 K of dissociative ionisation, in eV", "methods_and_checks": ["A threshold is the least energy that an electron has to bring for the parts at rest, with no barrier or resonance calculated, and a negative one means that the step gives out energy. Single points in PySCF, in a triple-zeta basis with diffuse functions (quadruple zeta for CCSD(T)), on ωB97X-D3(BJ) structures, with a shared spin–orbit shift and, unless the value is vertical, zero-point energy. A member may never have been made. Each ion has the lowest form that any start reached. Other isomers weren't searched for, and may lie lower. The check that follows covers only the members that are marked as within it. On 16 measured thresholds of dissociative ionisation (of halomethanes, three hydrides and three carbonyls), ωB97M-V is off by a mean of 0.25 eV (2.1%), which passes the limit of 3% that was set beforehand, as do its trends."], "members": [{"member": "e⁻ + GeF2Br → GeF2⁺ + Br + 2 e⁻", "ωB97M-V": 12.48, "PBE0-D3(BJ)": 12.65, "r²SCAN-D4": 12.72, "B2GP-PLYP-D3(BJ)": 12.59, "CCSD(T)": 12.6}, {"member": "e⁻ + GeFBr2 → GeFBr⁺ + Br + 2 e⁻", "ωB97M-V": 11.55, "PBE0-D3(BJ)": 11.73, "r²SCAN-D4": 11.81, "B2GP-PLYP-D3(BJ)": 11.65, "CCSD(T)": 11.66}, {"member": "e⁻ + GeBr3 → GeBr2⁺ + Br + 2 e⁻", "ωB97M-V": 11.01, "PBE0-D3(BJ)": 11.15, "r²SCAN-D4": 11.21, "B2GP-PLYP-D3(BJ)": 11.08, "CCSD(T)": 11.08}], "agreement": {"margin": 0.05, "all methods": {"on_each_member's_sign": {"agree": 3, "disagree": 0}, "on_each_pair's_order": {"agree": 3, "disagree": 0}}, "PBE0-D3(BJ) against ωB97M-V": {"on_each_member's_sign": {"agree": 3, "disagree": 0}, "on_each_pair's_order": {"agree": 3, "disagree": 0}, "mean_difference": 0.163, "mean_absolute_difference_as_percent_of_the_mean_size": 1.4, "mean_absolute_difference_in_changes_between_members_as_percent_of_their_mean_size": 2.7}, "r²SCAN-D4 against ωB97M-V": {"on_each_member's_sign": {"agree": 3, "disagree": 0}, "on_each_pair's_order": {"agree": 3, "disagree": 0}, "mean_difference": 0.233, "mean_absolute_difference_as_percent_of_the_mean_size": 2.0, "mean_absolute_difference_in_changes_between_members_as_percent_of_their_mean_size": 4.1}, "B2GP-PLYP-D3(BJ) against ωB97M-V": {"on_each_member's_sign": {"agree": 3, "disagree": 0}, "on_each_pair's_order": {"agree": 3, "disagree": 0}, "mean_difference": 0.0933, "mean_absolute_difference_as_percent_of_the_mean_size": 0.8, "mean_absolute_difference_in_changes_between_members_as_percent_of_their_mean_size": 2.7}, "CCSD(T) against ωB97M-V": {"on_each_member's_sign": {"agree": 3, "disagree": 0}, "on_each_pair's_order": {"agree": 3, "disagree": 0}, "mean_difference": 0.1, "mean_absolute_difference_as_percent_of_the_mean_size": 0.9, "mean_absolute_difference_in_changes_between_members_as_percent_of_their_mean_size": 3.4}}}, {"quantity": "the threshold at 0 K of dissociative attachment, with the electron on what remains, in eV", "methods_and_checks": ["A threshold is the least energy that an electron has to bring for the parts at rest, with no barrier or resonance calculated, and a negative one means that the step gives out energy. Single points in PySCF, in a triple-zeta basis with diffuse functions (quadruple zeta for CCSD(T)), on ωB97X-D3(BJ) structures, with a shared spin–orbit shift and, unless the value is vertical, zero-point energy. A member may never have been made. Each ion has the lowest form that any start reached. Other isomers weren't searched for, and may lie lower. Thresholds of attachment aren't checked against measurements."], "members": [{"member": "e⁻ + GeF2Br → GeF2⁻ + Br", "ωB97M-V": 0.23, "PBE0-D3(BJ)": 0.4, "r²SCAN-D4": 0.49, "B2GP-PLYP-D3(BJ)": 0.36, "CCSD(T)": 0.3}, {"member": "e⁻ + GeFBr2 → GeFBr⁻ + Br", "ωB97M-V": -0.02, "PBE0-D3(BJ)": 0.17, "r²SCAN-D4": 0.24, "B2GP-PLYP-D3(BJ)": 0.12, "CCSD(T)": 0.02}, {"member": "e⁻ + GeBr3 → GeBr2⁻ + Br", "ωB97M-V": -0.24, "PBE0-D3(BJ)": -0.04, "r²SCAN-D4": 0.01, "B2GP-PLYP-D3(BJ)": -0.1, "CCSD(T)": -0.22}], "agreement": {"margin": 0.05, "all methods": {"on_each_member's_sign": {"agree": 1, "disagree": 0, "too_close_to_tell": 2}, "on_each_pair's_order": {"agree": 3, "disagree": 0}}, "PBE0-D3(BJ) against ωB97M-V": {"on_each_member's_sign": {"agree": 1, "disagree": 0, "too_close_to_tell": 2}, "on_each_pair's_order": {"agree": 3, "disagree": 0}, "mean_difference": 0.187, "mean_absolute_difference_as_percent_of_the_mean_size": 114.3, "mean_absolute_difference_in_changes_between_members_as_percent_of_their_mean_size": 6.4}, "r²SCAN-D4 against ωB97M-V": {"on_each_member's_sign": {"agree": 1, "disagree": 0, "too_close_to_tell": 2}, "on_each_pair's_order": {"agree": 3, "disagree": 0}, "mean_difference": 0.257, "mean_absolute_difference_as_percent_of_the_mean_size": 157.1, "mean_absolute_difference_in_changes_between_members_as_percent_of_their_mean_size": 2.1}, "B2GP-PLYP-D3(BJ) against ωB97M-V": {"on_each_member's_sign": {"agree": 2, "disagree": 0, "too_close_to_tell": 1}, "on_each_pair's_order": {"agree": 3, "disagree": 0}, "mean_difference": 0.137, "mean_absolute_difference_as_percent_of_the_mean_size": 83.7, "mean_absolute_difference_in_changes_between_members_as_percent_of_their_mean_size": 2.1}, "CCSD(T) against ωB97M-V": {"on_each_member's_sign": {"agree": 2, "disagree": 0, "too_close_to_tell": 1}, "on_each_pair's_order": {"agree": 3, "disagree": 0}, "mean_difference": 0.0433, "mean_absolute_difference_as_percent_of_the_mean_size": 26.5, "mean_absolute_difference_in_changes_between_members_as_percent_of_their_mean_size": 10.6}}}]}